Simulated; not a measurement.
{"formula": "Ba4AgGa", "space_group": "P4/mmm", "property": "magnetic moments under pressure", "method": {"name": "r²SCAN+rVV10, from cells of slightly less and more volume with the shape and atoms relaxed, at 0 K", "program": "dft", "known_error": "In our tests of r²SCAN on three strongly magnetic metals, the net moment's fall with pressure was within 12% of the measured one in two of them, but three times too small in YFe₂, and in 29 crystals whose d ln m/d ln V was 1 or more, another meta-GGA found no magnetic order in half, and typically differed by a factor of two in the rest."}, "notes": ["Its molecules, chains or layers are only weakly bound to one another, so the modulus, and any slope per GPa, is rough.", "The remaining notes are on the crystal's structure and ground state.", "r²SCAN+rVV10 can give a metal moments that are too large, or that the real one lacks, and can choose the wrong order."], "structure": {"cell": {"a": 4.11, "c": 15.22}, "sites": [["Ba", "2g", 0, 0, 0.3761], ["Ba", "2h", 0.5, 0.5, 0.1264], ["Ag", "1a", 0, 0, 0], ["Ga", "1d", 0.5, 0.5, 0.5]], "relaxed_in": "r²SCAN+rVV10", "starting_structure": "a calculated one from the Alexandria database"}, "values": {"log_moment_slope_with_log_volume": 0.27, "hydrostatic_bulk_modulus_GPa": 16.4}, "ground_state": {"method": "r²SCAN+rVV10", "program": "dft", "energy_above_hull_meV_per_atom": 14, "magnetic_order": "antiferromagnetic"}, "notes_on_the_results": {"notes": ["With 2% less and more volume (steps of 0.02 in ln V), and the shape and atoms relaxed, in the same magnetic order, the pressure changes by +0.34 and −0.32 GPa, which is a bulk modulus of 16.4 GPa. Each 1% of volume changes a by 0.27% and c by 0.46%.", "The integral of the spin density's size, which is 0.26 μB per atom, changes by −0.57% when squeezed and by +0.52% when stretched, so d ln m/d ln V is 0.27."]}, "run_times": {"this_property": ["r²SCAN+rVV10 relaxation in a fixed cell, 5 runs (12 atoms, 196 k-points, spin-polarised): from 25 s (1 step) to 2.4 min (3 steps) on 16 vCPUs, summing to 5.6 min."]}}